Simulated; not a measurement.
{"formula": "Cu3FeS4", "space_group": "P-43m", "property": "lattice thermal conductivity", "of": {"temperature_K": 600}, "method": {"name": "the phonons' Boltzmann equation with three-phonon, four-phonon and isotope scattering but none by electrons or spins, and wave-like tunnelling between branches, on forces from r²SCAN", "program": "The DFT code, phono3py 4.13 and FourPhonon 1.3, with our own scripts for the force constants", "known_error": "In our tests near 300 K, some in PBEsol, crystals that were too anharmonic for this method or had imaginary modes came out at 0.3 to 4 times the measured value."}, "notes": ["The crystal is taken as perfectly ordered, and any mixing of its elements on one kind of site, as in a solid solution, would usually lower the conductivity, and greatly if their masses differ widely.", "The supercells' electrons are smeared by 0.2 eV, which weakens any anomaly that comes from the Fermi surface.", "Wavevectors q are in the reciprocal axes of the conventional cell.", "The remaining notes are on the crystal's structure and ground state.", "Without a U, r²SCAN can turn an insulating sulfide or selenide with moments into a metal, as r²SCAN did GaV₄S₈ in our tests, though most such metals had no gap in HSE06 either.", "r²SCAN can give a metal moments that are too large, or that the real one lacks, and can choose the wrong order."], "caution": "Some of these results are doubtful; see the notes after them.", "structure": {"cell": {"a": 5.327}, "sites": [["Cu", "3c", 0, 0.5, 0.5], ["Fe", "1b", 0.5, 0.5, 0.5], ["S", "4e", 0.2588, 0.2588, 0.2588]], "relaxed_in": "r²SCAN", "starting_structure": "a calculated one from the Alexandria database"}, "values": {"conductivity_W_per_m_K": null}, "ground_state": {"method": "r²SCAN", "program": "dft", "energy_above_hull_meV_per_atom": 49, "magnetic_order": "ferromagnetic"}, "notes_on_the_results": {"notes": ["The conductivity isn't settled, since in displacements as large as thermal motion's at 600 K the cubic forces are 33.6% of the harmonic ones, and we trust force constants of the lattice at rest only up to 30%. Its phonons' widths are on average 4.4% of their frequencies. The fitted force constants give no imaginary phonon.", "The solution itself came to 3.89 W/(m K), as a mean over directions. That and the figures below may be far off, and count as no values. In our tests, crystals that were too anharmonic mostly came out at 0.4 to 0.9 times their measured conductivities, but CuI at 4 times. The force constants were fitted to the forces in 78 randomly displaced supercells, without the long-range forces of Born charges, which need a gap.", "The forces are those of the ferromagnetic state that was calculated, at 0 K. Heat that the spins carry is left out, and so is their scattering of phonons. That scattering would lower the lattice's part, above all where the spins are disordered. In r²SCAN the crystal has no gap, or one of under 0.1 eV. Heat that electrons carry, which is most of a good metal's, is left out, and so is their scattering of phonons. In our test, InAs, InSb and black phosphorus, whose calculated gaps are under 0.1 eV, came within 13% of their measured conductivities. Cu, TiC and θ-TaN came within 15% of the lattice's part in published calculations that have that scattering, but W was 4 times as high. Al was about 2 to 3.5 times as high as published even without it. TiN, HfN, TaC and NbC, which were checked for their high values, were 4 to 9 times as high as published lattice parts.", "The heat capacity is 2.14 MJ/(m³ K). In displacements as large as classical thermal motion's, the cubic forces are 34% of the harmonic ones. The strongest bonds set that figure, which says little of a loosely held atom. Over all the modes, most of which carry little heat, the phonons' widths are on average 4.4% of their frequencies, and would be 2.3% without four-phonon scattering. Four-phonon collisions make 37% of the scattering of those that carry the heat.", "Half of the heat is carried by phonons below 43 cm⁻¹, and nine tenths below 70, in a spectrum that reaches 363 and whose widest gap runs from 188 to 259. Half is carried by free paths of over 54 nm, in modes that hold 0.85% of the heat capacity. Half is carried by phonons that are faster than 2.1 km/s, and half by those that live longer than 25 ps. These medians follow whichever modes still carry the heat, so more scattering can raise them.", "By frequency, 7% of the heat is carried below 20 cm⁻¹, and from there, in steps of 10 cm⁻¹, the shares are 13, 25, 15, 23, 7, 4 and 1%, with 4% above 90. By branch, counted from the lowest at each wavevector, the first 6 carry 30, 29, 35, 1, 1 and 1%, and the other 18 together 2%.", "These are the 8 modes with the largest shares of the heat on this mesh of 1,331 wavevectors, each with its number of equivalent wavevectors, its frequency, speed and lifetime, and their joint share: branch 3 at q = (1/11, 1/11, 0), ×12, 33 cm⁻¹, 3.9 km/s, 43 ps, 6.7%; branch 3 at q = (2/11, 1/11, 0), ×24, 51 cm⁻¹, 3.6 km/s, 26 ps, 5.5%; branch 3 at q = (1/11, 0, 0), ×6, 25 cm⁻¹, 4.3 km/s, 46 ps, 5.1%; branch 3 at q = (2/11, 1/11, 1/11), ×24, 55 cm⁻¹, 3.4 km/s, 25 ps, 4.5%; branch 3 at q = (1/11, 1/11, 1/11), ×8, 39 cm⁻¹, 3.8 km/s, 47 ps, 4.1%; branch 2 at q = (1/11, 1/11, 0), ×12, 21 cm⁻¹, 2.5 km/s, 41 ps, 2.6%; branch 1 at q = (1/11, 0, 0), ×6, 12 cm⁻¹, 2.1 km/s, 88 ps, 2.4%; branch 2 at q = (1/11, 0, 0), ×6, 12 cm⁻¹, 2.1 km/s, 88 ps, 2.4%. The modes nearest Γ also stand for the longer waves that the mesh misses, so their shares, and those of the lowest frequencies, depend on the mesh. The four-phonon rates are sampled at random, so the lifetime and share of a mode that is scattered mostly that way can be far off.", "It would be 74% higher without four-phonon scattering, 1% higher with one isotope of each element, and the same by relaxation times, which treat every collision as resisting the flow. The rise without four-phonon scattering is more than those collisions' share suggests, partly since it rests on modes with little other scattering, which are sampled coarsely. Tunnelling between modes gives 3% of it, or 0.12 W/(m K), which is left out of the shares of the heat above. Our own correction for the longest sound waves, which phono3py's mesh samples poorly, gives 11% of the conductivity. In grains of 100 nm, whose walls scatter every phonon, it is 2.43 W/(m K), or 62% as much. That includes 0.12 W/(m K) of tunnelling, which was calculated again with the walls' scattering added to the modes' widths. Of the heat in those grains, tunnelling aside, half is carried below 50 cm⁻¹ and nine tenths below 75, and the lowest three branches carry 91%. Tunnelling isn't calculated again for the mean values without four-phonon scattering and with one isotope of each element, but is held at 0.12 W/(m K).", "By the fitted force constants, the lowest optical mode at Γ is 85 cm⁻¹, with 85% of its kinetic energy on Cu and 15% on S; and the lowest mode of the waves that double the cell, at M, is 46 cm⁻¹, with 73% of its kinetic energy on Cu and 27% on S. A mode can be low because its atoms are heavy, so these shares needn't show which atom is held most loosely.", "At 600 K its phonons are strongly damped. Heat then also shifts their frequencies, which is left out, and can change the value by a third or more.", "A separate calculation of its harmonic spectrum, by frozen waves, found no imaginary mode at its own wavevectors.", "The remaining notes are on the crystal's structure and ground state.", "Another structure of this formula, one from the Materials Project in space group I-42m, lies 44 meV per atom below the crystal.", "The Fe ions lie on a symmetry axis and, by a rough count from the net moment, may have their d level partly filled. Uniform strains that split it led to no clearly lower state, but no run started from a Jahn–Teller distortion that alternates from ion to ion. So r²SCAN could have missed a gap that needs such a distortion, or an order of the orbitals or charges."]}, "run_times": {"this_property": ["Drawing of randomly displaced supercells: 1 s on 4 vCPUs (AMD EPYC).", "r²SCAN single point, 82 runs (spin-polarised): from 13 s (24 atoms, 40 k-points) to 2.3 min (40 atoms, 40 k-points) on 16 vCPUs, summing to 63 min.", "phono3py and FourPhonon, phonon Boltzmann transport with three-phonon scattering and randomly sampled four-phonon processes, after a fit of force constants to given forces (8 atoms, 1,331 three-phonon q-points): 49 s on 16 vCPUs (AMD EPYC).", "Together these used 17 vCPU-hours."]}}